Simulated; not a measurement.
{"material": "amorphous Al₀.₆Sc₀.₄O₁.₂₉N₀.₁₄ on monolayer WS₂", "family": "amorphous insulators on monolayer channels", "design": {"channel": "WS2", "host": "Al", "guest": "Sc", "share": 0.4, "nitrogen": 0.1}, "what": "one periodic stack of amorphous Al₀.₆Sc₀.₄O₁.₂₉N₀.₁₄ and monolayer WS₂, with two interfaces", "formula": "Al33Sc22W12H8N9O73S24", "method": "A stack is periodic, with one perfect trigonal prismatic sheet of 12 formula units between the two faces of a film of the insulator. The film was melted and quenched alone by the learned potential PET-MAD, with every mass set to 25 u, and four hydrogens on each face, which extra anions balance (two H₂O in an oxide). Restraints kept it within 21 Å, the anions apart, and each hydrogen on an anion near its face. That potential, with D3's dispersion, laid the sheet on the film and set the stack's height. Then r²SCAN+rVV10 relaxed its atoms for up to about eight steps at Γ, and r²SCAN at one other k-point lined up the sheet and the film's middle by the potentials at their atoms. The insulator's edges are medians over 6 cells of the glass alone, which PET-MAD quenched and r²SCAN relaxed. They are from PBE0 with 1/ε∞ of exact exchange, in one snapshot of PET-MAD's zero-point and 300 K vibrations. The sheet is cut from the 2H crystal, as r²SCAN+rVV10 relaxes that. Its edges are the free sheet's in HSE06, each moved as spin–orbit coupling moves r²SCAN's. The code is our DFT code, but for the crystal, the spin–orbit shifts and the glass's ε∞, which are VASP's.", "check_against_measurements": {"summary": "This method failed its check, against 20 barriers for holes by photoemission on MoS₂ and WS₂ of one or more layers. A change of insulator was 1.31 eV off (root mean square), where 0.5 was allowed and predicting no change gives 1.28. The values were 1.0 eV off, and the worst, one each of TiO₂ and ZnO, 2.5 eV. Three changes of channel on silica were 0.95 eV off, against 0.57. Six conduction edges by internal photoemission were from 0.4 eV too low to 1.4 eV too high. These figures are from before hydrogen was tethered to the anions in the melt. The channel's gap, which the barrier for electrons subtracts, is unchecked, as are the density, the permittivity and the bonds.", "properties": {}}, "caveats": ["The barriers rest on the dipoles of the film's faces, which the potential and the assumed amount of hydrogen set, and the standard errors leave that out. The potential feels no long-range field, and nothing keeps a film unpolarised. So a stack's barriers are for the film's middle, between faces whose own can differ by 2 eV. An insulator that is grown on a sheet may meet it quite differently, and its screening of the sheet's gap isn't included.", "A stack has a gap if r²SCAN gives it over 0.3 eV at its one k-point. The others are averaged in, and the mean is unsound if they are the majority.", "By our own rule, a cell is partly crystallised if its cations' strongest Bragg peak is over half a perfect crystal's. Glassy ones have 0.15 to 0.4 of it, and some lie between.", "The hybrid's gaps of these glasses can miss those of real films by about 2 eV either way. Silica's is 9.9 eV against a measured 8.9 (Afanas'ev and Stesmans, 2000).", "The quick quench leaves defects in some films, such as molecules of water, or silicon with under four anions."], "against_photoemission": "This very pair wasn't compared. In the check's Al₂O₃ on monolayer WS₂, the barrier for holes is 0.32 eV above one group's measured value. Nitrogen moves the valence edge, and this design may miss by another amount.", "this_stack": {"electron_barrier_ev": 2.027, "hole_barrier_ev": 1.808, "r2scan_gap_at_one_k_point_ev": 2.237}, "mean_of_all_stacks": {"electron_barrier_ev": 2.027, "hole_barrier_ev": 1.811, "percent_with_a_gap": 100.0}, "partly_crystallised": false, "strongest_bragg_peak_of_the_cations": 0.204, "closest_pair_across_without_hydrogen": {"atoms": "S–O", "angstrom": 3.03}, "hydrogens_on_no_anion": 0, "oxygens_with_two_or_more_hydrogens": 0, "quench_ps": 14.1, "structure_from_learned_potential": {"lattice_angstrom": [[10.97, 0.0, 0.0], [-5.485, 9.5, 0.0], [0.0, 0.0, 24.758]], "sites_fractional": [["W", 0.1544, 0.6901, 0.0675], ["S", 0.8205, 0.3559, 0.0052], ["S", 0.8225, 0.3574, 0.1313], ["W", 0.3217, 0.0235, 0.0681], ["S", 0.9871, 0.6894, 0.0044], ["S", 0.988, 0.6905, 0.1309], ["W", 0.155, 0.1908, 0.0671], ["S", 0.8196, 0.8562, 0.0051], ["S", 0.8225, 0.8579, 0.1307], ["W", 0.3213, 0.5247, 0.067], ["S", 0.9875, 0.1892, 0.0041], ["S", 0.9889, 0.1909, 0.1296], ["W", 0.4879, 0.8576, 0.0683], ["S", 0.1544, 0.5237, 0.004], ["S", 0.1548, 0.5238, 0.1305], ["W", 0.4883, 0.3573, 0.0679], ["S", 0.1559, 0.0236, 0.0049], ["S", 0.1532, 0.023, 0.13], ["W", 0.6546, 0.69, 0.0683], ["S", 0.3224, 0.3572, 0.0041], ["S", 0.3212, 0.3593, 0.1294], ["W", 0.8208, 0.0239, 0.0677], ["S", 0.4897, 0.692, 0.0048], ["S", 0.4879, 0.6905, 0.1309], ["W", 0.6548, 0.1907, 0.0684], ["S", 0.3222, 0.8578, 0.0048], ["S", 0.3204, 0.8567, 0.131], ["W", 0.8216, 0.5231, 0.0682], ["S", 0.488, 0.1903, 0.0052], ["S", 0.4877, 0.1911, 0.1314], ["W", 0.9875, 0.8559, 0.0676], ["S", 0.6552, 0.5235, 0.0051], ["S", 0.6548, 0.5236, 0.1316], ["W", 0.9883, 0.357, 0.0674], ["S", 0.6532, 0.0238, 0.0054], ["S", 0.6551, 0.0249, 0.1311], ["O", 0.9259, 0.3893, 0.6847], ["O", 0.3609, 0.3087, 0.6984], ["N", 0.2679, 0.8787, 0.3663], ["Sc", 0.8313, 0.2181, 0.7328], ["O", 0.4567, 0.1943, 0.306], ["O", 0.8908, 0.0986, 0.6924], ["N", 0.0466, 0.1642, 0.4843], ["Sc", 0.4169, 0.094, 0.4383], ["O", 0.4754, 0.7679, 0.3509], ["Al", 0.2248, 0.6797, 0.5906], ["O", 0.3111, 0.2943, 0.5906], ["O", 0.5696, 0.3655, 0.5328], ["O", 0.5098, 0.5692, 0.6371], ["O", 0.6386, 0.092, 0.6986], ["Al", 0.7311, 0.5157, 0.5034], ["O", 0.7949, 0.4538, 0.4567], ["O", 0.2391, 0.8443, 0.5908], ["Al", 0.4194, 0.3417, 0.3844], ["N", 0.1686, 0.6522, 0.7368], ["Al", 0.8133, 0.6358, 0.3102], ["O", 0.7166, 0.66, 0.4704], ["Al", 0.0874, 0.8538, 0.3617], ["Al", 0.1164, 0.9301, 0.4937], ["O", 0.4237, 0.934, 0.4808], ["Al", 0.4096, 0.029, 0.3269], ["O", 0.9796, 0.3866, 0.492], ["Al", 0.8481, 0.0705, 0.4835], ["Al", 0.0887, 0.1057, 0.4186], ["O", 0.747, 0.1402, 0.4574], ["O", 0.9865, 0.4012, 0.2842], ["O", 0.3101, 0.6673, 0.5327], ["Al", 0.5266, 0.446, 0.6735], ["O", 0.2946, 0.3288, 0.8181], ["Sc", 0.5275, 0.8573, 0.5316], ["Al", 0.7103, 0.3352, 0.8501], ["Sc", 0.3628, 0.5213, 0.5785], ["O", 0.0554, 0.3327, 0.7641], ["O", 0.2755, 0.1793, 0.4097], ["O", 0.6801, 0.4577, 0.3051], ["Sc", 0.1565, 0.3898, 0.4753], ["O", 0.2916, 0.6203, 0.6417], ["O", 0.0406, 0.5719, 0.5871], ["O", 0.2898, 0.2154, 0.2304], ["Al", 0.832, 0.8008, 0.4216], ["O", 0.0722, 0.9658, 0.3146], ["Al", 0.6286, 0.9938, 0.2794], ["Sc", 0.3562, 0.5562, 0.3558], ["N", 0.0119, 0.059, 0.8074], ["O", 0.4408, 0.9281, 0.2777], ["Sc", 0.8956, 0.2006, 0.3197], ["O", 0.2547, 0.9921, 0.8388], ["Al", 0.3815, 0.2846, 0.5256], ["O", 0.9914, 0.7629, 0.8096], ["Al", 0.9562, 0.8905, 0.6504], ["O", 0.4678, 0.5122, 0.4102], ["Al", 0.1239, 0.2472, 0.8009], ["Sc", 0.854, 0.5121, 0.6417], ["O", 0.7382, 0.9895, 0.3333], ["N", 0.7761, 0.8453, 0.6334], ["O", 0.9129, 0.196, 0.5843], ["Sc", 0.6644, 0.2852, 0.3428], ["O", 0.5638, 0.1657, 0.8687], ["Al", 0.3338, 0.7261, 0.7012], ["Sc", 0.853, 0.8993, 0.2863], ["O", 0.7745, 0.2426, 0.8092], ["Sc", 0.4772, 0.3586, 0.2665], ["O", 0.4535, 0.1583, 0.759], ["O", 0.7048, 0.7371, 0.8257], ["O", 0.7878, 0.7488, 0.3551], ["O", 0.5546, 0.6712, 0.5417], ["O", 0.8688, 0.3409, 0.3764], ["Al", 0.5882, 0.7488, 0.653], ["O", 0.5479, 0.1014, 0.5734], ["Al", 0.8355, 0.3247, 0.4477], ["O", 0.0505, 0.1941, 0.3673], ["O", 0.6359, 0.4233, 0.8194], ["O", 0.9818, 0.9123, 0.8958], ["Al", 0.3619, 0.0185, 0.5732], ["O", 0.3718, 0.0974, 0.6422], ["Al", 0.2753, 0.184, 0.6484], ["Al", 0.0241, 0.7331, 0.5667], ["Sc", 0.1593, 0.1719, 0.2991], ["O", 0.8313, 0.7318, 0.2523], ["O", 0.996, 0.75, 0.6416], ["Sc", 0.7521, 0.6025, 0.7815], ["O", 0.3918, 0.9043, 0.7125], ["Al", 0.4246, 0.0599, 0.8204], ["O", 0.706, 0.1776, 0.2842], ["O", 0.8262, 0.6169, 0.5612], ["N", 0.2974, 0.0893, 0.516], ["O", 0.2277, 0.61, 0.3076], ["Al", 0.5224, 0.6108, 0.471], ["Sc", 0.0794, 0.1776, 0.5688], ["O", 0.9532, 0.8786, 0.7224], ["Sc", 0.4488, 0.3413, 0.7775], ["O", 0.8629, 0.575, 0.7237], ["Al", 0.5679, 0.9315, 0.7449], ["O", 0.7408, 0.0274, 0.892], ["O", 0.1145, 0.7638, 0.4985], ["N", 0.9747, 0.1222, 0.2612], ["O", 0.6271, 0.3778, 0.6443], ["O", 0.5002, 0.7581, 0.4548], ["O", 0.8461, 0.47, 0.886], ["Al", 0.467, 0.0815, 0.6971], ["Al", 0.075, 0.4726, 0.725], ["O", 0.5835, 0.5257, 0.7365], ["O", 0.9783, 0.668, 0.3416], ["O", 0.7408, 0.9793, 0.7771], ["N", 0.3569, 0.3828, 0.3194], ["Sc", 0.0471, 0.7435, 0.7256], ["O", 0.9957, 0.8875, 0.5493], ["Sc", 0.0457, 0.5284, 0.3495], ["O", 0.5403, 0.2919, 0.4087], ["Sc", 0.753, 0.0313, 0.6219], ["Al", 0.9703, 0.3798, 0.5643], ["Sc", 0.7703, 0.7817, 0.5542], ["O", 0.3663, 0.4317, 0.5012], ["Al", 0.0848, 0.9491, 0.8354], ["N", 0.0313, 0.9108, 0.4264], ["Al", 0.8981, 0.9953, 0.7449], ["Al", 0.3379, 0.7837, 0.3222], ["O", 0.7476, 0.9583, 0.5383], ["O", 0.7896, 0.9311, 0.436], ["O", 0.8041, 0.3599, 0.5818], ["O", 0.5432, 0.0693, 0.377], ["Al", 0.6645, 0.0813, 0.8452], ["O", 0.5135, 0.7606, 0.7172], ["O", 0.0977, 0.0669, 0.637], ["O", 0.5444, 0.8601, 0.6145], ["O", 0.1484, 0.3947, 0.5619], ["Sc", 0.2715, 0.7412, 0.4604], ["O", 0.5098, 0.9586, 0.8091], ["Sc", 0.6158, 0.9313, 0.402], ["O", 0.674, 0.8915, 0.2384], ["O", 0.1979, 0.5456, 0.4142], ["Sc", 0.8231, 0.9358, 0.8577], ["Al", 0.6252, 0.2827, 0.5833], ["H", 0.9683, 0.1429, 0.2217], ["H", 0.055, 0.4344, 0.2558], ["H", 0.2706, 0.1385, 0.2066], ["H", 0.618, 0.8252, 0.211], ["H", 0.9793, 0.8513, 0.9243], ["H", 0.6173, 0.7228, 0.8107], ["H", 0.0135, 0.7067, 0.8335], ["H", 0.9013, 0.4532, 0.9118]]}, "structure_after_r2scan": {"lattice_angstrom": [[10.97, 0.0, 0.0], [-5.485, 9.5, 0.0], [0.0, 0.0, 24.758]], "sites_fractional": [["W", 0.1357, 0.7177, 0.0656], ["S", 0.801, 0.3833, 0.0027], ["S", 0.8027, 0.3842, 0.1296], ["W", 0.3024, 0.051, 0.066], ["S", 0.9681, 0.7157, 0.0024], ["S", 0.9691, 0.7176, 0.1292], ["W", 0.1357, 0.218, 0.0656], ["S", 0.8011, 0.8833, 0.0024], ["S", 0.8041, 0.8846, 0.1286], ["W", 0.3019, 0.5509, 0.0653], ["S", 0.9684, 0.2173, 0.002], ["S", 0.9684, 0.2179, 0.1285], ["W", 0.469, 0.8849, 0.0661], ["S", 0.1352, 0.5509, 0.002], ["S", 0.1354, 0.5509, 0.129], ["W", 0.4684, 0.3844, 0.0659], ["S", 0.137, 0.0519, 0.0025], ["S", 0.1335, 0.0496, 0.1286], ["W", 0.6357, 0.7173, 0.0661], ["S", 0.3023, 0.3843, 0.002], ["S", 0.3015, 0.3854, 0.1289], ["W", 0.8015, 0.0505, 0.0655], ["S", 0.4696, 0.7185, 0.0025], ["S", 0.4682, 0.7171, 0.1291], ["W", 0.6358, 0.2173, 0.0661], ["S", 0.3028, 0.885, 0.0024], ["S", 0.3016, 0.884, 0.1294], ["W", 0.8017, 0.5502, 0.0662], ["S", 0.469, 0.2177, 0.0026], ["S", 0.4704, 0.2183, 0.1291], ["W", 0.9689, 0.8835, 0.0653], ["S", 0.6353, 0.5506, 0.0026], ["S", 0.635, 0.5503, 0.1298], ["W", 0.9686, 0.3844, 0.0656], ["S", 0.6346, 0.0511, 0.0027], ["S", 0.636, 0.0511, 0.1296], ["O", 0.9275, 0.3771, 0.6868], ["O", 0.3666, 0.3031, 0.6993], ["N", 0.2728, 0.8725, 0.3666], ["Sc", 0.833, 0.206, 0.7348], ["O", 0.4594, 0.1894, 0.3061], ["O", 0.8915, 0.0872, 0.6942], ["N", 0.0532, 0.1579, 0.484], ["Sc", 0.4217, 0.0888, 0.4383], ["O", 0.4809, 0.7644, 0.3509], ["Al", 0.2303, 0.672, 0.5902], ["O", 0.3182, 0.2877, 0.5916], ["O", 0.5764, 0.3587, 0.5332], ["O", 0.5155, 0.5625, 0.6378], ["O", 0.6393, 0.0822, 0.7014], ["Al", 0.7366, 0.5092, 0.5035], ["O", 0.8023, 0.4485, 0.457], ["O", 0.2443, 0.8365, 0.5908], ["Al", 0.4236, 0.3355, 0.385], ["N", 0.1718, 0.641, 0.7365], ["Al", 0.8164, 0.631, 0.3102], ["O", 0.7213, 0.6532, 0.4707], ["Al", 0.0928, 0.8488, 0.3614], ["Al", 0.1209, 0.924, 0.4939], ["O", 0.4306, 0.9283, 0.4803], ["Al", 0.4132, 0.0242, 0.3271], ["O", 0.9847, 0.3783, 0.4929], ["Al", 0.854, 0.0644, 0.4834], ["Al", 0.094, 0.0994, 0.4179], ["O", 0.7529, 0.1346, 0.4574], ["O", 0.9931, 0.3976, 0.2845], ["O", 0.3145, 0.6591, 0.532], ["Al", 0.5331, 0.4402, 0.6744], ["O", 0.2965, 0.3197, 0.8195], ["Sc", 0.5332, 0.851, 0.5314], ["Al", 0.7149, 0.3285, 0.8494], ["Sc", 0.3688, 0.5141, 0.5791], ["O", 0.0553, 0.3211, 0.767], ["O", 0.2805, 0.1716, 0.4093], ["O", 0.6841, 0.4528, 0.3055], ["Sc", 0.1633, 0.3851, 0.476], ["O", 0.3013, 0.6169, 0.6409], ["O", 0.0462, 0.5635, 0.5877], ["O", 0.2988, 0.2204, 0.2283], ["Al", 0.8373, 0.7948, 0.4217], ["O", 0.0783, 0.9613, 0.3142], ["Al", 0.6332, 0.9907, 0.2802], ["Sc", 0.3612, 0.552, 0.3565], ["N", 0.0141, 0.0477, 0.8089], ["O", 0.4457, 0.9242, 0.278], ["Sc", 0.9018, 0.1974, 0.3194], ["O", 0.2581, 0.986, 0.8424], ["Al", 0.3883, 0.2779, 0.5264], ["O", 0.9975, 0.7548, 0.8098], ["Al", 0.9623, 0.8833, 0.6508], ["O", 0.4705, 0.505, 0.411], ["Al", 0.126, 0.2357, 0.8025], ["Sc", 0.861, 0.5039, 0.6435], ["O", 0.744, 0.9856, 0.3335], ["N", 0.781, 0.8367, 0.6341], ["O", 0.9213, 0.1887, 0.5858], ["Sc", 0.6693, 0.2805, 0.3434], ["O", 0.5693, 0.1609, 0.8712], ["Al", 0.3372, 0.7175, 0.7012], ["Sc", 0.8582, 0.8961, 0.2865], ["O", 0.7772, 0.2313, 0.8115], ["Sc", 0.4839, 0.3569, 0.2677], ["O", 0.4546, 0.1494, 0.7613], ["O", 0.7082, 0.7231, 0.8289], ["O", 0.7919, 0.7438, 0.3552], ["O", 0.5594, 0.665, 0.542], ["O", 0.8738, 0.3361, 0.3766], ["Al", 0.5921, 0.7419, 0.6534], ["O", 0.5513, 0.0954, 0.5745], ["Al", 0.8418, 0.3189, 0.448], ["O", 0.0558, 0.1876, 0.3664], ["O", 0.6346, 0.4125, 0.8207], ["O", 0.9782, 0.8963, 0.8964], ["Al", 0.3657, 0.0116, 0.5744], ["O", 0.3743, 0.0883, 0.6443], ["Al", 0.2801, 0.1777, 0.6495], ["Al", 0.0292, 0.7256, 0.5671], ["Sc", 0.1664, 0.1684, 0.2981], ["O", 0.8302, 0.726, 0.2522], ["O", 0.0017, 0.7423, 0.6422], ["Sc", 0.7587, 0.5924, 0.7834], ["O", 0.3915, 0.8943, 0.715], ["Al", 0.4275, 0.0531, 0.8232], ["O", 0.7121, 0.1741, 0.2849], ["O", 0.8323, 0.6098, 0.5612], ["N", 0.3014, 0.0824, 0.5168], ["O", 0.2328, 0.6047, 0.3081], ["Al", 0.5273, 0.6043, 0.4713], ["Sc", 0.0866, 0.17, 0.5686], ["O", 0.9602, 0.8718, 0.7229], ["Sc", 0.4512, 0.3348, 0.7782], ["O", 0.8698, 0.5674, 0.7249], ["Al", 0.5699, 0.9219, 0.7473], ["O", 0.742, 0.0165, 0.8942], ["O", 0.1195, 0.7579, 0.4987], ["N", 0.9808, 0.1183, 0.2602], ["O", 0.6339, 0.3726, 0.645], ["O", 0.5056, 0.7515, 0.455], ["O", 0.8632, 0.4774, 0.8756], ["Al", 0.468, 0.0713, 0.6995], ["Al", 0.0746, 0.4609, 0.728], ["O", 0.5912, 0.5192, 0.7375], ["O", 0.9821, 0.6631, 0.3409], ["O", 0.7431, 0.9665, 0.7789], ["N", 0.3617, 0.3784, 0.3201], ["Sc", 0.0543, 0.7369, 0.7263], ["O", 0.0008, 0.8812, 0.5499], ["Sc", 0.0506, 0.5242, 0.35], ["O", 0.5453, 0.2868, 0.4095], ["Sc", 0.7591, 0.0243, 0.6226], ["Al", 0.9763, 0.3714, 0.5652], ["Sc", 0.7753, 0.7747, 0.5543], ["O", 0.3722, 0.4243, 0.502], ["Al", 0.0867, 0.9382, 0.8375], ["N", 0.0364, 0.9041, 0.4263], ["Al", 0.901, 0.9841, 0.7461], ["Al", 0.3429, 0.7788, 0.3219], ["O", 0.754, 0.9525, 0.5386], ["O", 0.7944, 0.9244, 0.4362], ["O", 0.8103, 0.3503, 0.5839], ["O", 0.548, 0.0647, 0.3767], ["Al", 0.6657, 0.073, 0.8486], ["O", 0.517, 0.7538, 0.7175], ["O", 0.1025, 0.0605, 0.6378], ["O", 0.5518, 0.8551, 0.6145], ["O", 0.1546, 0.3876, 0.5625], ["Sc", 0.2767, 0.7354, 0.4603], ["O", 0.5134, 0.9525, 0.8114], ["Sc", 0.6214, 0.9263, 0.4022], ["O", 0.6796, 0.893, 0.2371], ["O", 0.2025, 0.5388, 0.4147], ["Sc", 0.8223, 0.9245, 0.858], ["Al", 0.6318, 0.2766, 0.5843], ["H", 0.972, 0.1419, 0.2213], ["H", 0.0666, 0.4348, 0.2578], ["H", 0.2828, 0.1401, 0.2073], ["H", 0.6173, 0.8184, 0.2135], ["H", 0.9679, 0.8274, 0.923], ["H", 0.6156, 0.6999, 0.8164], ["H", 0.0096, 0.6924, 0.8343], ["H", 0.939, 0.4686, 0.8908]]}, "definitions": "The barrier for holes is the channel's valence edge less the insulator's, and that for electrons is the insulator's conduction edge less the channel's. By our own rule, the glass's valence edge passes over one filled level for every 20 anions, which in oxides usually puts it 0.2 to 0.7 eV under the highest, and with nitrogen can put it further. Its conduction edge passes over up to as many empty levels that are spread over fewer than ten atoms.", "run_times": ["r²SCAN and HSE06 on the channel in our DFT code, 2 runs (3 to 12 atoms): 22 to 28 s each on 16 vCPUs (AMD EPYC, Intel Xeon).", "melt, quench and vibrations of the glass with PET-MAD, 6 runs (119 atoms): 2,508 to 2,598 s each on 4 vCPUs (AMD EPYC).", "r²SCAN relaxation of the glass in our DFT code, 6 runs (119 atoms): 114 to 399 s each on 16 vCPUs (AMD EPYC).", "levels of the glass in our DFT code, once with HSE06 and twice with dielectric-dependent PBE0, 6 runs (119 atoms): 229 to 362 s each on 16 vCPUs (AMD EPYC).", "melt and quench of the film with PET-MAD, 16 runs (145 atoms): 1,000 to 2,717 s each on 4 vCPUs (AMD EPYC, Intel Xeon).", "relaxation of the sheet on the film with PET-MAD and D3, 16 runs (181 atoms): 473 to 828 s each on 4 vCPUs (AMD EPYC).", "r²SCAN+rVV10 relaxation of the stack in our DFT code, 16 runs (181 atoms): 80 to 136 s each on 16 vCPUs (AMD EPYC, Intel Xeon)."]}